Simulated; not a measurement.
{"formula": "AgCoSe4", "space_group": "P2/m", "property": "electric field gradients and quadrupole couplings", "method": {"name": "r²SCAN", "program": "dft", "known_error": "In our tests on 74 crystals, 83 quadrupole couplings of various elements lay typically 10% from the measured ones, and within 25% four times in five, though small ones can be far off."}, "notes": ["The gradients are for atoms at rest. Vzz is the tensor's principal value of largest size. A coupling is the size of eQVzz/h, for the isotope's tabulated quadrupole moment Q (Stone, IAEA, INDC(NDS)-0833, 2021). A site's number counts its element's sites in the structure's order.", "The remaining notes are on the crystal's structure and ground state.", "r²SCAN puts Cu's and Ag's filled d levels too high, so such a compound's gap is typically 0.6 to 1.1 eV too narrow, and can close."], "caution": "Some of these results are doubtful; see the notes after them.", "values": {"sites": {"Co": {"Vzz_1e21_V_per_m2": -1.85, "asymmetry": 0.95, "Vzz_axis": "along c", "isotope": "59Co", "quadrupole_coupling_size_MHz": 18.8, "highest_NQR_line_MHz": 3.63}, "Ag": {"Vzz_1e21_V_per_m2": 6.84, "asymmetry": 0.13}, "Se1": {"Vzz_1e21_V_per_m2": 11.9, "asymmetry": 0.93}, "Se2": {"Vzz_1e21_V_per_m2": 33.7, "asymmetry": 0.27}}}, "structure": {"cell": {"a": 4.816, "b": 3.645, "c": 7.087, "beta": 93.54}, "sites": [["Co", "1a", 0, 0, 0], ["Ag", "1f", 0, 0.5, 0.5], ["Se", "2m", 0.2187, 0, 0.3086], ["Se", "2n", 0.2844, 0.5, 0.8996]], "relaxed_in": "r²SCAN", "starting_structure": "a guess, made by putting other elements into a known structure and scaling its cell"}, "ground_state": {"method": "r²SCAN", "program": "dft", "energy_above_hull_meV_per_atom": 49, "magnetic_order": "none"}, "notes_on_the_results": {"notes": ["By Löwdin's projections, Co's d orbitals hold 7.81 electrons, and dxy + dx²−y² − (dxz + dyz)/2 − dz² is −0.01, with z along the axis of Vzz. These counts move charge from anions to cations, so they compare only between sites with like neighbours, and to about 0.03 electron. A positive imbalance makes Vzz more positive, but uneven p orbitals, which aren't counted, often outweigh it.", "At Ag, Se1 and Se2, a coarser mesh of k-points may change the gradient by up to a quarter, or by 0.04 × 10²¹ V/m² where it is small.", "Where the asymmetry is near 1, Vzz's sign and axis say little."]}, "run_times": {"this_property": ["r²SCAN single point with electric field gradients, 2 runs (6 atoms): 18 s (3,080 k-points) and 19 s (1,540 k-points) on 16 vCPUs (AMD EPYC).", "r²SCAN single point (6 atoms, 720 k-points): 42 s on 4 vCPUs (AMD EPYC).", "Together these used 13 vCPU-minutes."]}}